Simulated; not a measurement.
{"solid": "Co3Si", "about": "A crystal that was tested as a rival to conductors in their atomic layer deposition. It may be unstable, or no solid at these temperatures. It was relaxed from a database's structure, with no shaking. No other forms were searched, so this needn't be the lowest or the usual one.", "method": "Plane-wave PAW DFT, with no Hubbard U or spin–orbit coupling. rev-vdW-DF2 made the structures, and the other functionals are single points on those. Each energy had a search for lower electronic states, and is extrapolated to no smearing. optB88-vdW is close kin to rev-vdW-DF2, so their agreement shows little, and RPBE has no dispersion, which leaves layered and molecular crystals strained or unbound. Every functional's thermal terms come from rev-vdW-DF2's harmonic phonons (by phonopy), at a fixed volume, with no electronic, magnetic or configurational entropy. Melting, sublimation and other changes of phase are ignored.", "lab_check": "Against 26 measured enthalpies of formation of silicides and aluminides, the mean absolute error was 0.032 eV an atom (5.9% of the mean size) in rev-vdW-DF2, 0.046 (8.6%) in r²SCAN+rVV10, 0.049 (9.1%) in optB88-vdW and 0.026 (4.8%) in RPBE. In rev-vdW-DF2, 226 differences between them of over 0.1 eV an atom (0.29 on average) were 15% off, and 100% had the right sign. So rev-vdW-DF2 met our pass mark (0.07 eV an atom and 15%, with differences under 50% off and 85% right in sign). Other solids weren't checked.", "formation_in_eV_an_atom": {"from": "solid Co and solid Si", "static_energy": {"rev-vdW-DF2": -0.264, "r²SCAN+rVV10": -0.173, "optB88-vdW": -0.209, "RPBE": -0.221}, "agreement_on_that": "The methods agree on the sign, and range over 0.09 eV an atom, or 42% of their mean.", "enthalpy_at_298_K": {"rev-vdW-DF2": -0.265, "r²SCAN+rVV10": -0.174, "optB88-vdW": -0.209, "RPBE": -0.222}, "free_energy_at_200_°C": {"rev-vdW-DF2": -0.262, "r²SCAN+rVV10": -0.171, "optB88-vdW": -0.207, "RPBE": -0.219}, "free_energy_at_300_°C": {"rev-vdW-DF2": -0.261, "r²SCAN+rVV10": -0.17, "optB88-vdW": -0.206, "RPBE": -0.218}, "free_energy_at_400_°C": {"rev-vdW-DF2": -0.261, "r²SCAN+rVV10": -0.17, "optB88-vdW": -0.205, "RPBE": -0.218}}, "in_rev-vdW-DF2": {"space_group": "P6_3/mmc (194)", "volume_in_Å³_an_atom": 10.34, "shortest_distances_in_Å": {"Co–Co": 2.426, "Co–Si": 2.428}, "structure": {"cell": {"a_Å": 4.928, "b_Å": 4.928, "c_Å": 3.933, "alpha": 90.0, "beta": 90.0, "gamma": 120.0}, "fractional_positions": "Co 0.1664 0.3328 0.2500; Co 0.6672 0.8336 0.2500; Co 0.1664 0.8336 0.2500; Co 0.8336 0.6672 0.7500; Co 0.3328 0.1664 0.7500; Co 0.8336 0.1664 0.7500; Si 0.6667 0.3333 0.2500; Si 0.3333 0.6667 0.7500"}, "phonons": {"atoms_in_the_supercell": 48, "highest_in_cm⁻¹_with_no_LO–TO_splitting": 371, "zero_point_energy_in_eV_an_atom": 0.044, "entropy_at_298_K_in_J/K_a_mole_of_formula_units": 98.3}}, "moments_in_μB": {"r²SCAN+rVV10": {"largest_on_an_atom": 1.33, "net_a_formula_unit": 3.88}}, "doubts": ["Only collinear magnetic orders that fit this cell were searched."], "run_times": ["rev-vdW-DF2 relaxation of a crystal (8 atoms): 7 s on 16 vCPUs (AMD EPYC).", "rev-vdW-DF2 single point, with a search for lower electronic states (8 atoms): 18 s on 16 vCPUs (AMD EPYC).", "r²SCAN+rVV10 single point, with a search for lower electronic states (8 atoms): 112 s on 16 vCPUs (AMD EPYC).", "optB88-vdW single point, with a search for lower electronic states (8 atoms): 25 s on 16 vCPUs (AMD EPYC).", "RPBE single point, with a search for lower electronic states (8 atoms): 22 s on 16 vCPUs (AMD EPYC).", "rev-vdW-DF2 forces for phonopy's finite displacements, in the DFT code (48 atoms): 63 s on 16 vCPUs (AMD EPYC)."]}